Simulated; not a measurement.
{"formula": "V5Al2C3", "space_group": "R-3m", "property": "surface energy and work function", "of": {"face": "(0 0 0 1)", "terminations": ["Al, with V at 2.15 Å and C at 3.27 Å beneath it as cut", "V, with C at 1.07 Å beneath it as cut"]}, "method": {"name": "r²SCAN on a slab", "program": "dft", "known_error": "In our r²SCAN tests, work functions were 0.2 eV too low on average and up to 0.7 (37 faces of 16 crystals), and five elements' mean surface energies within 21% of measurement; compounds' are untested."}, "notes": ["The surface stress is rough: in our test on one face of a metal, it went from 0.8 to 1.9 N/m with the mesh and the thickness.", "The cut breaks 41.2 V–Al (2.73 Å) bonds per nm², for the two new faces together.", "The slab's two sides differ, so its energy and stress are their means, and any pair of numbers is in the order of the terminations.", "The slab is bare and stoichiometric. A learned potential (PET-OMat) chose its cut and starting positions, from which r²SCAN relaxed it, with its middle held. A reconstruction may have been missed, and no other thickness was tried."], "values": {"mean_surface_energy_J_per_m2": 2.42, "work_function_eV": [4.19, 4.66], "mean_tensile_surface_stress_averaged_over_directions_N_per_m": 0.3, "outer_atoms_move_out_from_slab_middle_A": [{"Al": -0.01}, {"V": -0.07}]}, "structure": {"cell": {"a": 2.899, "c": 46.419}, "sites": [["V", "3a", 0, 0, 0], ["V", "6c", 0, 0, 0.1907], ["V", "6c", 0, 0, 0.2836], ["Al", "6c", 0, 0, 0.0962], ["C", "3b", 0, 0, 0.5], ["C", "6c", 0, 0, 0.3599]], "relaxed_in": "r²SCAN", "starting_structure": "a calculated one, made by putting other elements into a structure from the Materials Project or the Crystallography Open Database and relaxing it with the learned potential PET-OMat", "slab": {"atoms": 10, "thickness_A": 15.5, "surface_cell": {"a": 2.9, "b": 2.9, "gamma": 120.0}}}, "ground_state": {"method": "r²SCAN", "program": "dft", "energy_above_hull_meV_per_atom": 3, "magnetic_order": "none"}, "run_times": {"this_property": ["The learned potential PET-OMat, first guess at the structure, which DFT may not use (10 atoms): 8 s on 4 vCPUs (Intel Xeon).", "The learned potential PET-OMat, screening and relaxations of candidate slabs, 3 runs (at most 112 atoms): from 86 s (1 face) to 4.9 min (14 faces) on 16 vCPUs (AMD EPYC), summing to 8.3 min.", "r²SCAN relaxation in a fixed cell, 3 runs (cell with vacuum): from 7 s (10 atoms, 169 k-points, 4 steps) to 2.2 min (50 atoms, 39 k-points, 5 steps) on 16 vCPUs (AMD EPYC), summing to 3.0 min.", "r²SCAN single point (10 atoms, 361 k-points, cell with vacuum): 19 s on 4 vCPUs (AMD EPYC).", "r²SCAN single point, 5 runs: from 19 s (10 atoms, 1,805 k-points) to 2.0 min (50 atoms, 76 k-points, cell with vacuum) on 16 vCPUs, summing to 4.5 min.", "Together these used 4.3 vCPU-hours.", "These runs were for 3 cuts of its faces together."]}}